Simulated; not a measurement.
{"formula": "BaW6O18", "space_group": "C2/m", "property": "plasma frequency and Fermi velocity", "method": {"name": "r²SCAN+U (U = 3 eV on W)", "program": "The DFT code and BoltzTraP2 26.3.1", "known_error": "In our tests on 28 metals, its plasma frequencies missed the measured ones by 13% in the median and were mostly too high, most of all in the magnets Fe and FeSn, at 1.7 and 2.6 times the measured."}, "notes": ["BoltzTraP2 interpolated the bands from 1721 irreducible k-points. The sums over the Fermi surface are at 300 K, without spin–orbit coupling. The plasma frequency is Drude's, unscreened. All electrons are taken to have one mean free path λ, which isn't calculated. Correlations that make electrons heavier are left out."], "caution": "Some of these results are doubtful; see the notes after them.", "structure": {"cell": {"a": 20.036, "b": 7.624, "c": 8.838, "beta": 90.05}, "sites": [["Ba", "4i", 0.1262, 0, 0.0864], ["W", "8j", 0.0322, 0.253, 0.7947], ["W", "8j", 0.1245, 0.2516, 0.4344], ["W", "8j", 0.2188, 0.2503, 0.7931], ["O", "4e", 0.25, 0.25, 0], ["O", "4g", 0, 0.2598, 0], ["O", "4i", 0.0337, 0, 0.8169], ["O", "4i", 0.129, 0, 0.4218], ["O", "4i", 0.2135, 0, 0.8028], ["O", "4i", 0.2764, 0, 0.2033], ["O", "4i", 0.3798, 0, 0.5648], ["O", "4i", 0.4687, 0, 0.2148], ["O", "8j", 0.0576, 0.2405, 0.2767], ["O", "8j", 0.0607, 0.2379, 0.5913], ["O", "8j", 0.1253, 0.2561, 0.8549], ["O", "8j", 0.1894, 0.253, 0.5904], ["O", "8j", 0.1916, 0.2583, 0.2769]], "relaxed_in": "r²SCAN+U (U = 3 eV on W)", "starting_structure": "a calculated one from the Alexandria database"}, "values": {"plasma_frequency_eV": 3.01, "rms_fermi_velocity_1e5_m_per_s": 6.43, "resistivity_times_mean_free_path_1e-16_ohm_m2": 36.2, "lowest_plasma_frequency_eV": 0.29, "highest_plasma_frequency_eV": 4.62, "resistivity_times_mean_free_path_along_best_axis_1e-16_ohm_m2": 16.4, "resistivity_times_mean_free_path_along_worst_axis_1e-16_ohm_m2": null}, "ground_state": {"method": "r²SCAN+U", "program": "dft", "energy_above_hull_meV_per_atom": 1, "magnetic_order": "none"}, "notes_on_the_results": {"notes": ["The plasma frequency is 4.62 eV along b, 2.39 along a and 0.29 along c, with a root mean square of 3.01. On their own k-mesh, these sums have 0.11 states per eV and atom at the Fermi level.", "The resistivity times λ is 16.4 × 10⁻¹⁶ Ω m² along b, 46.7 along a and 2400 along c, with a harmonic mean of 36.2. A product of over 999 isn't given as a value, since it is only rough, and the k-mesh's noise can make it far too low.", "The remaining notes are on the crystal's structure and ground state.", "Learned potentials relaxed some other structures of this formula and put them higher, and DFT didn't calculate them, so one may still be lower.", "The ground state's Fermi level lies about 0.9 eV above a gap of about 1.5 eV, with 4 electrons between them for every 50 atoms.", "The crystal comes out as a metal with its U, which suits insulators: a U favours moments, and an order of charges or orbitals that would open a gap can be missed."]}, "run_times": {"this_property": ["r²SCAN+U single point with band energies, 11 runs (50 atoms, 144 k-points): from 79 s (bands at 36 k-points) to 5.1 min (bands at 320 k-points) on 16 vCPUs (Intel Xeon), summing to 34 min.", "BoltzTraP2, band interpolation and Boltzmann transport, 5 runs (50 atoms): from 2 s (7 bands, 36 irreducible k-points) to 14 s (7 bands, 1,721 irreducible k-points) on 4 vCPUs (Intel Xeon), summing to 25 s.", "Together these used 9.0 vCPU-hours."]}}